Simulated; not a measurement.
{"formula": "Ba2CuZrSe5", "space_group": "Cmc2_1", "property": "plasma frequency and Fermi velocity", "method": {"name": "r²SCAN+rVV10", "program": "The DFT code and BoltzTraP2 26.3.1", "known_error": "In our tests on 28 metals, its plasma frequencies missed the measured ones by 13% in the median and were mostly too high, most of all in the magnets Fe and FeSn, at 1.7 and 2.6 times the measured."}, "notes": ["BoltzTraP2 interpolated the bands from 564 irreducible k-points. The sums over the Fermi surface are at 300 K, without spin–orbit coupling. The plasma frequency is Drude's, unscreened. All electrons are taken to have one mean free path λ, which isn't calculated. Correlations that make electrons heavier are left out."], "structure": {"cell": {"a": 4.093, "b": 18.345, "c": 12.973}, "sites": [["Ba", "4a", 0, 0.1217, 0], ["Ba", "4a", 0, 0.1227, 0.364], ["Cu", "4a", 0, 0.4366, 0.2623], ["Zr", "4a", 0, 0.1942, 0.676], ["Se", "4a", 0, 0.0444, 0.6691], ["Se", "4a", 0, 0.3024, 0.0372], ["Se", "4a", 0, 0.3053, 0.3187], ["Se", "4a", 0, 0.3384, 0.681], ["Se", "4a", 0, 0.4986, 0.4224]], "relaxed_in": "r²SCAN+rVV10", "starting_structure": "a calculated one from the Alexandria database"}, "values": {"plasma_frequency_eV": 1.51, "rms_fermi_velocity_1e5_m_per_s": 2.34, "resistivity_times_mean_free_path_1e-16_ohm_m2": 52.6, "lowest_plasma_frequency_eV": 0.65, "highest_plasma_frequency_eV": 2.19, "resistivity_times_mean_free_path_along_best_axis_1e-16_ohm_m2": 26.8, "resistivity_times_mean_free_path_along_worst_axis_1e-16_ohm_m2": 269}, "ground_state": {"method": "r²SCAN+rVV10", "program": "dft", "energy_above_hull_meV_per_atom": 54, "magnetic_order": "none"}, "notes_on_the_results": {"notes": ["The plasma frequency is 2.19 eV along a, 1.29 along c and 0.65 along b, with a root mean square of 1.51. On their own k-mesh, these sums have 0.43 states per eV and atom at the Fermi level.", "The resistivity times λ is 26.8 × 10⁻¹⁶ Ω m² along a, 62.6 along c and 269 along b, with a harmonic mean of 52.6."]}, "run_times": {"this_property": ["r²SCAN+rVV10 single point with band energies, 7 runs (18 atoms, 120 k-points): from 48 s (bands at 48 k-points) to 4.1 min (bands at 320 k-points) on 16 vCPUs (Intel Xeon), summing to 17 min.", "BoltzTraP2, band interpolation and Boltzmann transport, 4 runs (18 atoms, 6 bands): from 2 s (48 irreducible k-points) to 3 s (564 irreducible k-points) on 4 vCPUs (AMD EPYC), summing to 9 s.", "Together these used 4.6 vCPU-hours."]}}